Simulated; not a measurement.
{"formula": "ZnSnAsP", "space_group": "I2_12_12_1", "property": "point defect", "of": {"defect": "Zn vacancy"}, "method": {"name": "r²SCAN supercell at one k-point, searched from several starting structures in PBEsol, corrected for its size, and set against HSE06's band edges", "program": "VASP 6.6.1, with our DFT code for the band edges and the permittivity, and pydefect 0.10.1 for the correction", "known_error": "This sort of defect wasn't checked systematically, but donors' levels deeper than 0.1 eV were 0.4 eV from measured ones on average, and anion vacancies' 0.6 eV; formation energies were 0.5 eV off for Schottky and Frenkel pairs, nearly all in halides, and a like calculation of neutral oxygen vacancies was 0.8 eV off."}, "notes": ["Charges from +2 to −2 were calculated, in a supercell of 48 atoms whose images lie 10.8 Å apart. There, at one mean-value k-point, away from Γ, VASP relaxed 21 defect structures with PBEsol, and then, with r²SCAN, the best at each charge that the defect held. A relaxation stops, often at its first step in the second functional, once it is predicted to gain under 4 meV more in the first or 8 meV in the second, and that gain is counted. One that runs out of steps may have up to 50 meV left. The size correction (after Kumagai and Oba) uses a static permittivity of 14.1 to 14.3 by axis.", "At a charge of 0 or above, the vacancy's holes can bond the anions around it in many ways. So further starting structures brought those anions together, or moved one towards the empty site. The most promising new structures, if any, were also relaxed in r²SCAN, and count where it finds them clearly lower. A still lower one isn't ruled out."], "caution": "Some of these results are doubtful; see the notes after them.", "structure": {"cell": {"a": 5.737, "b": 5.766, "c": 11.557}, "sites": [["Zn", "4c", 0, 0.25, 0.1164], ["Sn", "4c", 0, 0.25, 0.6236], ["As", "4a", 0.779, 0, 0.25], ["P", "4b", 0.25, 0.0169, 0]], "relaxed_in": "r²SCAN", "starting_structure": "a calculated one, made by putting other elements into a structure from the Materials Project or the Crystallography Open Database and relaxing it with the learned potential PET-OMat"}, "values": {"host_band_gap_eV": 1.14, "stable_charges": [1, 0, -2], "further_charges_may_be_stable": true, "transition_levels": [{"charges": "+1/0", "above_valence_band_eV": 0.24, "below_conduction_band_eV": 0.9}, {"charges": "0/-2", "above_valence_band_eV": 0.38, "below_conduction_band_eV": 0.76}], "formation_energy_with_fermi_level_at_valence_band_top_eV": {"+1": 1.8, "0": 2.04, "-2": 2.79}, "formation_energy_with_fermi_level_in_mid_gap_eV": 1.66, "growth_for_these_energies": {"favours_the_defect": "most", "chemical_potentials_from_elements_at_0_K_eV": {"Zn": -0.84}, "in_equilibrium_with": ["the phases into which the crystal would decompose, in its place", "solid ZnSnAs₂ from the Materials Project", "solid ZnSnP₂ from the Materials Project", "solid SnAs (structure by analogy)", "solid ZnP₂ from the Materials Project"]}, "opposite_growth": {"chemical_potentials_from_elements_at_0_K_eV": {"Zn": -0.14}, "in_equilibrium_with": ["the phases into which the crystal would decompose, in its place", "elemental Sn", "solid ZnSnP₂ from the Materials Project", "solid Zn₃P₂ from the Materials Project"], "adds_to_formation_energy_eV": 0.7}, "unpaired_electrons": {"+1": 1, "0": 0, "-2": 0}}, "ground_state": {"method": "r²SCAN", "program": "our DFT code", "energy_above_hull_meV_per_atom": 5, "magnetic_order": "none"}, "notes_on_the_results": {"notes": ["Aligned by the mean electrostatic potential, HSE06's valence-band top lies 0.22 eV below r²SCAN's, and its conduction-band bottom 0.17 eV above r²SCAN's, whose gap is 0.75 eV with the supercell's settings. These values leave out spin–orbit coupling, which narrows the ground state's gap by 0.06 eV. Unless it is said below, a deep level stays put while those edges move, so its depth changes by that edge's shift.", "The level (0/−2) takes more than one electron at once (negative U), and there the charge −1 lies 0.29 eV higher by a hydrogen-like estimate. At a charge of +1 the hole has a wide orbital made of the band's own states, so that hole's energy is counted from the valence-band top, and moves with it from r²SCAN to HSE06.", "At a charge of −2, its 2 nearest P (at first 2.38 Å away) move about 0.15 Å inwards, and its 2 nearest As (at first 2.46 Å away) move about 0.25 Å inwards. At a charge of 0, one As atom nearby moves 2.0 Å, into the empty site, and then has 2 P at 2.44 to 2.48 Å and 1 As at 2.69 Å. At a charge of +1, with one unpaired electron and 57% of the atoms' spin on two Sn and two P, one As atom nearby moves 2.2 Å, into the empty site, and then has 2 P at 2.43 Å and 1 As at 2.55 Å.", "These energies put the crystal 5 meV per atom above its competing phases of other formulas, which is within the functional's error, so it is taken as level with them, which narrows the chemical potentials' range or fixes them.", "The following capture's numbers are only for information, and aren't settled, since a carrier has a wide orbital, which so small a cell confines. At a charge of +1 the defect can capture an electron from the conduction-band bottom, which frees 0.90 eV. The atoms then move, by 4.0 amu^½ Å in mass-weighted distance, and give 0.17 eV to phonons, so the emission peaks at 0.73 eV. By the forces that set off that motion, the phonons' mean energy is 23 meV, and so the Huang–Rhys factor is 7.5. That makes the band 0.15 eV wide at half its height in the cold, and 0.23 eV at 300 K. The two states' parabolas cross 0.79 eV up, which is the classical barrier to capture without light. Any error in HSE06's gap passes into these energies.", "With the Fermi level at the valence-band top, Sn on Zn's site and a distant vacancy of Sn together cost 0.6 eV less, so there this vacancy may turn into such a pair.", "With the Fermi level at the valence-band top, the formation energy is 1.81 eV at a charge of +2. By these runs that charge is never stable, and in a larger cell the defect may not keep it.", "At a charge of 0 and +1 it has in effect become As on Zn's site beside a vacancy of As. No barrier to that change was calculated, so a plain vacancy may persist, with other levels. Only the nearest neighbours are listed, so longer bonds may be left out.", "The remaining notes are on the crystal's structure and ground state.", "At its size, the gap in r²SCAN is typically 20 to 40% too narrow, by our tests, and can be under half the real one."]}, "run_times": {"this_property": ["Our DFT code, r²SCAN single point (8 atoms, 48 k-points): 7 s on 4 vCPUs (AMD EPYC).", "Our DFT code, HSE06 single point with band energies (8 atoms, 75 k-points, bands at 1 k-point): 56 s on 16 vCPUs (AMD EPYC).", "Our DFT code, r²SCAN single point with band energies (8 atoms, 5×5×5 k-mesh, bands at 4 k-points): 12 s on 4 vCPUs (AMD EPYC).", "Our DFT code, r²SCAN DFPT Γ-point phonons, permittivity and Born charges with their ground state (8 atoms, 200 k-points, further k-points of its own for the field's response): 6.9 min on 16 vCPUs (AMD EPYC).", "pydefect, finite-size charge corrections, 16 runs: 2 to 3 s each on 4 vCPUs, summing to 37 s.", "Its runs, timed or not, include those on the perfect crystal, and any on an element, but not those behind its hull of competing phases."]}}